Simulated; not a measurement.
{"what": "The least recoil energy that knocks Cl off a surface, as in sputtering and in the ion step of plasma atomic layer etching", "surface": "bare TiN(100), then modified (N replaced by 3 Cl: 4 in the cell, or 5.6 per nm²)", "kick": "It's given to the Cl atom, along the outward normal.", "series": "Other records change the material, its ending, the modifier, its coverage, the kicked atoms or the angle.", "method": "Born–Oppenheimer molecular dynamics in plane-wave PAW DFT, with r²SCAN in VASP, a cutoff of 400 eV and no dipole correction. It has a shifted 2×2 mesh, Gaussian smearing of 0.2 eV, whose free energy it follows, and the PAW files Cl, N and Ti_pv.", "search": "The kicked atoms are given one common velocity, and the rest start still, at 0 K. Velocity Verlet moves them on VASP's forces, with no thermostat and a time step that keeps each move under about 0.1 Å. As bonds stretch, the electrons are solved again from spin-polarised starts, and a lower state is taken. A trial near the threshold then goes back to about where that state became the lower. The energy that it still gains is added to the outward motion of the kicked atoms and their ligands. A trial ends once the leading atom has turned back, or has come clear, with whatever it carries, by 2.5 Å more than the covalent radii's sum and at least 4 Å, or by 0.8 Å less once it's over the whole slab and pulled by under 0.2 eV/Å. One that does neither in 1.6 ps or 700 steps, or that nears the slab's next image, counts as not leaving. One that is clear counts as leaving if it has energy to spare. That is its kinetic energy along the normal, less the binding that remains and the numerical drift of the total energy, of which a hot molecule, or one with atoms that weren't kicked, is charged only its rise's share. The binding comes from the slab and the fragment calculated apart, each neutral and as it stands. Kicks are tried until one that takes it off and one that doesn't lie within 6%. That assumes that a stronger kick never does less, which can fail where the atom runs into others or can take them with it. Where that seemed likely, a weaker kick was tried too.", "limits": "This is one site and one direction, and counts only the first flight. What leaves is taken to be neutral, and the electrons stay in their lowest state that was found. Their total spin is free to change, which a real flight may be too quick for, and would then cost more. There are no vibrations, which would spread the threshold, and no spin–orbit coupling, which would lower it for a heavy open-shell atom. It isn't the ion energy at which sputtering begins, since an ion passes on only part of its energy, and that has to be turned outwards.", "check_against_measurements": "Three thresholds in r²SCAN were checked against electron-beam damage. A threshold's largest part is the energy to free an atom, which was checked by 24 elements' cohesive energies, without zero-point or spin–orbit terms. In r²SCAN those are a mean of 0.36 eV (6%) off, and the differences between elements 0.51 eV (25%), of which 94% have the right sign. The three thresholds meet the marks that were set beforehand, and those differences miss theirs, of 20%. Neither check has a surface of this sort, so it's unchecked.", "slab": "Ti₃₂Cl₁₂N₂₈, over 71 Å². The slab was cut from the bulk crystal, with 4 atomic layers. The lowest 2 are held at the bulk's places. The modified layer is the lowest, in r²SCAN+rVV10 in our DFT code, of those that learned potentials proposed after 15,744 trial structures. A plasma leaves a layer that is less ordered, and often thicker. Its lattice is r²SCAN+rVV10's, from our DFT code. Its free atoms were relaxed in r²SCAN in VASP, to a largest force of 0.04 eV/Å.", "threshold_in_r²SCAN": {"no_threshold": "The search stopped early, as it reached its limit of trials. The threshold lies between 0.7043 and 0.827 eV."}, "the_kicked_atoms": {"about": "In r²SCAN, before the kick. Bonds are judged by distance, up to 1.25 times the covalent radii's sum, but none is counted between a compound's cations, and only one for an H on a non-metal. Bader's charges scatter by about 0.1 e between like atoms.", "kicked_mass_Da": 35.5, "depth_of_the_Cl_under_the_highest_atom_Å": 0.0, "bonds_to_the_rest_Å": {"Cl–Ti": [2.22]}, "Bader_charges_e": {"the_kicked_Cl": -0.5, "mean_of_the_atoms_that_hold_it": {"Ti": 1.98}}}, "frozen_removal_energy": {"about": "The energy to take the kicked atoms far away with every atom frozen, theirs and the slab's, as single points on the r²SCAN structure. The slab and the free atoms are each neutral, and each the lowest that a few starting spins led to. The other methods start from r²SCAN's electronic states, and only rVV10 has long-range dispersion. Nothing relaxes, so it's more than a desorption energy.", "eV": {"r²SCAN": 3.87, "r²SCAN+rVV10": 3.98, "PBEsol": 4.28, "RPBE": 3.67}, "the_methods": "agree that it costs energy", "spread_eV": 0.61, "spread_%_of_r²SCAN's": 15.8, "moments_in_r²SCAN_μB": {"free Cl": 1, "the slab that is left": 0.99}, "note": "The slab that is left has 0.9 μB in PBEsol and 1.0 μB in RPBE."}, "trials_in_r²SCAN": [{"kick_eV": 0.7043, "outcome": "Cl₄Ti comes clear, but would fall back", "after_fs": 611, "steps_calculated": 219, "highest_rise_Å": 3.17, "kinetic_energy_along_the_normal_eV": 0.12, "binding_that_remains_eV": 0.15, "spare_eV": -0.02, "drift_of_the_total_energy_%_of_the_kick": -5.5}, {"kick_eV": 0.827, "outcome": "Cl₄Ti leaves", "after_fs": 494, "steps_calculated": 177, "highest_rise_Å": 2.82, "kinetic_energy_along_the_normal_eV": 0.19, "binding_that_remains_eV": 0.11, "spare_eV": 0.09, "drift_of_the_total_energy_%_of_the_kick": -3.4}, {"kick_eV": 0.9711, "outcome": "Cl₄Ti leaves", "after_fs": 415, "steps_calculated": 149, "highest_rise_Å": 2.87, "kinetic_energy_along_the_normal_eV": 0.28, "binding_that_remains_eV": 0.13, "spare_eV": 0.16, "drift_of_the_total_energy_%_of_the_kick": -3.2}, {"kick_eV": 1.339, "outcome": "Cl₄Ti leaves", "after_fs": 356, "steps_calculated": 128, "highest_rise_Å": 3.03, "kinetic_energy_along_the_normal_eV": 0.4, "binding_that_remains_eV": 0.08, "spare_eV": 0.33, "drift_of_the_total_energy_%_of_the_kick": -2.5}, {"kick_eV": 1.846, "outcome": "Cl₄Ti leaves", "after_fs": 297, "steps_calculated": 107, "highest_rise_Å": 2.76, "kinetic_energy_along_the_normal_eV": 0.51, "binding_that_remains_eV": 0.08, "spare_eV": 0.44, "gained_by_changes_of_spin_state_eV": 0.01, "drift_of_the_total_energy_%_of_the_kick": -1.6}, {"kick_eV": 2.546, "outcome": "Cl₄Ti leaves", "after_fs": 285, "steps_calculated": 103, "highest_rise_Å": 2.89, "kinetic_energy_along_the_normal_eV": 0.62, "binding_that_remains_eV": 0.15, "spare_eV": 0.48, "gained_by_changes_of_spin_state_eV": 0.01, "drift_of_the_total_energy_%_of_the_kick": -1.8}, {"kick_eV": 3.511, "outcome": "Cl₄Ti leaves", "after_fs": 283, "steps_calculated": 104, "highest_rise_Å": 3.09, "kinetic_energy_along_the_normal_eV": 0.69, "binding_that_remains_eV": 0.3, "spare_eV": 0.41, "gained_by_changes_of_spin_state_eV": 0.01, "drift_of_the_total_energy_%_of_the_kick": -1.4}, {"kick_eV": 4.35, "outcome": "Cl₄Ti leaves", "after_fs": 232, "steps_calculated": 87, "highest_rise_Å": 2.98, "kinetic_energy_along_the_normal_eV": 0.81, "binding_that_remains_eV": 0.32, "spare_eV": 0.43, "drift_of_the_total_energy_%_of_the_kick": 3.4}, {"kick_eV": 4.842, "outcome": "Cl₄Ti leaves", "after_fs": 234, "steps_calculated": 97, "highest_rise_Å": 3.28, "kinetic_energy_along_the_normal_eV": 0.88, "binding_that_remains_eV": 0.61, "spare_eV": 0.26, "gained_by_changes_of_spin_state_eV": 0.11, "drift_of_the_total_energy_%_of_the_kick": 1.1}, {"kick_eV": 5.108, "outcome": "Cl, with TiCl₃ behind it, leaves", "after_fs": 185, "steps_calculated": 72, "highest_rise_Å": 4.36, "kinetic_energy_along_the_normal_eV": 0.78, "binding_that_remains_eV": 0.73, "spare_eV": 0.1, "gained_by_changes_of_spin_state_eV": 0.01, "drift_of_the_total_energy_%_of_the_kick": -1.0}, {"kick_eV": 5.389, "outcome": "Cl leaves", "after_fs": 106, "steps_calculated": 45, "highest_rise_Å": 3.62, "kinetic_energy_along_the_normal_eV": 0.93, "binding_that_remains_eV": 0.91, "spare_eV": 0.07, "gained_by_changes_of_spin_state_eV": 0.01, "drift_of_the_total_energy_%_of_the_kick": -0.9}, {"kick_eV": 5.724, "outcome": "Cl leaves", "after_fs": 89, "steps_calculated": 40, "highest_rise_Å": 3.43, "kinetic_energy_along_the_normal_eV": 1.46, "binding_that_remains_eV": 0.84, "spare_eV": 0.65, "gained_by_changes_of_spin_state_eV": 0.01, "drift_of_the_total_energy_%_of_the_kick": -0.5}], "the_slowest_flight_that_left": {"about": "In r²SCAN, after the kick of 0.827 eV. The rise, the kinetic energy and the pull are along the normal, for the centre of mass of the kicked atoms with any ligands that hung on them, less any that have broken away. Their moment is that within the PAW spheres, which hold only part of it.", "columns": ["fs", "rise_Å", "kinetic_energy_eV", "the_cell's_potential_energy_eV", "pull_back_eV_per_Å", "moment_μB"], "rows": [[30.45, 0.53, 0.25, 0.36, 1.69, 0.0], [95.01, 1.03, 0.2, 0.38, 1.18, 0.0], [229.74, 1.52, 0.21, 0.34, -0.46, 0.0], [305.53, 2.01, 0.24, 0.29, 0.23, 0.0], [426.23, 2.5, 0.01, 0.44, -1.4, 0.0]], "hardest_pull_eV_per_Å": 1.69, "at_a_rise_of_Å": 0.53, "as_Cl₄Ti_comes_clear": {"angle_from_the_normal_deg": 26, "kinetic_energy_of_its_sideways_motion_eV": 0.05, "kinetic_energy_of_its_rotation_and_vibration_eV": 0.15, "kinetic_energy_of_the_slab_eV": 0.07, "largest_move_of_an_atom_of_the_slab_Å": 0.33}}, "tests_of_the_method": {"The frozen removal energy in r²SCAN on a shifted 4×4 mesh": {"eV": 3.88, "difference_eV": 0.0, "difference_%": 0.0}}, "structure": {"about": "In Å, with atoms counted from 0.", "cell": [[8.449, 0.0, 0.0], [0.0, 8.449, 0.0], [0.0, 0.0, 26.1]], "symbols": ["Ti", "Ti", "Ti", "Ti", "Ti", "Ti", "Ti", "Ti", "N", "N", "N", "N", "N", "N", "N", "N", "Ti", "Ti", "Ti", "Ti", "Ti", "Ti", "Ti", "Ti", "N", "N", "N", "N", "N", "N", "N", "N", "Ti", "Ti", "Ti", "Ti", "Ti", "Ti", "Ti", "Ti", "N", "N", "N", "N", "N", "N", "N", "N", "Ti", "Ti", "Ti", "Ti", "Ti", "Ti", "Ti", "Ti", "N", "N", "N", "N", "Cl", "Cl", "Cl", "Cl", "Cl", "Cl", "Cl", "Cl", "Cl", "Cl", "Cl", "Cl"], "positions": [[2.112, 4.224, 2.0], [4.224, 6.336, 2.0], [2.112, 0.0, 2.0], [4.224, 2.112, 2.0], [6.336, 4.224, 2.0], [0.0, 6.336, 2.0], [6.336, 0.0, 2.0], [0.0, 2.112, 2.0], [4.224, 4.224, 2.0], [6.336, 6.336, 2.0], [4.224, 0.0, 2.0], [6.336, 2.112, 2.0], [0.0, 4.224, 2.0], [2.112, 6.336, 2.0], [0.0, 0.0, 2.0], [2.112, 2.112, 2.0], [4.224, 4.224, 4.112], [6.336, 6.336, 4.112], [4.224, 0.0, 4.112], [6.336, 2.112, 4.112], [0.0, 4.224, 4.112], [2.112, 6.336, 4.112], [0.0, 0.0, 4.112], [2.112, 2.112, 4.112], [6.336, 4.224, 4.112], [0.0, 6.336, 4.112], [6.336, 0.0, 4.112], [0.0, 2.112, 4.112], [2.112, 4.224, 4.112], [4.224, 6.336, 4.112], [2.112, 0.0, 4.112], [4.224, 2.112, 4.112], [6.336, 4.214, 6.239], [0.029, 6.353, 6.266], [6.315, 0.012, 6.303], [0.063, 2.1, 6.195], [2.126, 4.244, 6.199], [4.186, 6.351, 6.157], [2.115, -0.018, 6.198], [4.19, 2.102, 6.407], [0.017, 4.218, 6.278], [2.109, 6.333, 6.174], [0.004, 0.013, 6.309], [2.122, 2.114, 6.219], [4.221, 4.226, 6.264], [6.308, 6.341, 6.241], [4.203, -0.005, 6.314], [6.352, 2.111, 6.269], [-0.16, 4.459, 8.361], [-0.113, 6.324, 12.751], [-0.232, -0.235, 8.453], [4.242, 2.254, 10.54], [4.425, 4.156, 8.313], [6.204, 6.307, 8.354], [4.357, 0.193, 8.443], [6.375, 2.123, 8.433], [4.264, 2.175, 8.522], [6.386, 4.203, 8.304], [-0.257, 6.336, 8.292], [6.287, -0.018, 8.435], [-1.929, 7.235, 13.597], [2.667, 3.04, 11.868], [-0.27, 8.054, 10.938], [-0.043, 4.598, 14.142], [6.424, 2.378, 11.014], [4.189, 0.024, 10.919], [2.153, 7.915, 8.716], [2.194, 4.67, 8.768], [-0.101, 4.817, 10.979], [1.758, -1.179, 13.393], [4.856, -2.926, 10.294], [0.39, 2.11, 8.895]], "held_atoms": [0, 1, 2, 3, 4, 5, 6, 7, 8, 9, 10, 11, 12, 13, 14, 15, 16, 17, 18, 19, 20, 21, 22, 23, 24, 25, 26, 27, 28, 29, 30, 31], "kicked_atoms": [63], "direction_of_the_kick": [0, 0, 1], "moves_of_over_0.2_Å_by_the_end_of_the_trial_at_0.827_eV": {"Ti 49": [0.08, 0.45, 2.28], "Cl 60": [-0.05, 0.69, 1.31], "Cl 63": [0.1, 1.37, 2.82], "Cl 64": [0.16, 0.28, -0.05], "Cl 68": [0.03, 0.37, 2.61], "Cl 69": [0.01, 0.84, 1.38]}}, "run_times": ["r²SCAN relaxation in VASP (72 atoms): 1,733 s on 32 vCPUs (Intel Xeon).", "single point in VASP (r²SCAN), 17 runs (67 to 72 atoms): 406 to 4,069 s each on 32 vCPUs (AMD EPYC, Intel Xeon).", "single points of a free atom or molecule in VASP, in several spin states (r²SCAN), 11 runs (1 to 5 atoms): 31 to 760 s each on 16 vCPUs (AMD EPYC, Intel Xeon).", "a leg of a r²SCAN trajectory in VASP, 28 runs (72 atoms): 826 to 9,154 s each on 32 vCPUs (AMD EPYC, Intel Xeon).", "single points in VASP (r²SCAN, r²SCAN+rVV10, PBEsol, RPBE), 2 runs (71 to 72 atoms): 309 to 1,005 s each on 32 vCPUs (AMD EPYC, Intel Xeon).", "single points of a free atom or molecule in VASP, in several spin states (r²SCAN, r²SCAN+rVV10, PBEsol, RPBE) (1 atoms): 41 s on 16 vCPUs (AMD EPYC).", "r²SCAN single point in VASP, with Bader's charges by critic2 (72 atoms): 343 s on 32 vCPUs (AMD EPYC)."]}